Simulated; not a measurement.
{"formula": "SrPtGeO5", "space_group": "C2/c", "property": "relaxed structure and formation energy", "method": {"name": "r²SCAN", "program": "our DFT code", "known_error": "On oxides and halides in our tests, it missed measured formation enthalpies by 0.07 eV per atom and volumes by 1% on average. Its competing phases and elements may have used any of our builds. Put on one zero, their energies agreed within 0.13 meV per atom in nine of ten, but about one magnetic run in fifty ended in another state."}, "notes": ["A learned potential took the relaxation's first steps, and DFT finished it. No distortion of lower symmetry was looked for, except any that an order of spins or orbitals brings, so the crystal may be unstable against one.", "The values with spin–orbit coupling rest on a further run, with no atom moved. All the others leave it out. In our tests on six compounds, our DFT code and VASP differed by 0.01 eV per atom on average in the coupling's effect on the formation energy.", "The hull is built from a list of measured and predicted phases of these elements, in the same method. Most of those were relaxed by a learned potential and then loosely by DFT, which in a few left the potential's cell as it was.", "In our tests the cohesive energies of 22 transition metals missed by 0.4 eV per atom on average, and a compound carries its elements' errors in proportion.", "A label such as O1 counts that element's sites, in the structure's order.", "The formation energy is relative to fcc Sr (ferromagnetic in r²SCAN, unlike the real metal; the moments lower that metal by about 8 meV per Sr atom), fcc Pt, diamond Ge and O₂ molecules.", "Our list of phases has no other structure of this formula, so none was compared."], "caution": "Some of these results are doubtful; see the notes after them.", "structure": {"cell": {"a": 6.787, "b": 9.234, "c": 7.28, "beta": 115.48}, "sites": [["Sr", "4e", 0, 0.3403, 0.25], ["Pt", "4a", 0, 0, 0], ["Ge", "4e", 0, 0.6944, 0.25], ["O", "4e", 0, 0.085, 0.25], ["O", "8f", 0.1033, 0.2029, 0.6077], ["O", "8f", 0.1911, 0.4263, 0.9293]], "relaxed_in": "r²SCAN", "before_relaxation": {"source": "a calculated one from the Alexandria database", "space_group": "C2/c", "cell": {"a": 6.883, "b": 9.342, "c": 7.389, "beta": 115.51}, "sites": [["Sr", "4e", 0, 0.3394, 0.25], ["Pt", "4a", 0, 0, 0], ["Ge", "4e", 0, 0.6941, 0.25], ["O", "4e", 0, 0.0847, 0.25], ["O", "8f", 0.1038, 0.2037, 0.6075], ["O", "8f", 0.1898, 0.4283, 0.9281]]}}, "values": {"formation_energy_eV_per_atom": -1.776, "energy_above_hull_meV_per_atom": 34, "cohesive_energy_eV_per_atom": 4.97, "band_gap_eV": 0.51, "gap_is_direct": false, "least_direct_gap_eV": 0.58, "density_g_per_cm3": 7.02, "volume_Å3_per_atom": 12.87, "magnetic_order": "none", "formation_energy_with_spin_orbit_eV_per_atom": -1.79, "band_gap_with_spin_orbit_eV": 0.61, "least_direct_gap_with_spin_orbit_eV": 0.68, "dimensions_of_bonding": 3, "is_polar": false, "nearest_neighbours_Å": {"Ge–O": 1.76, "Pt–O": 1.98, "Sr–O": 2.36}, "neighbours": {"Sr": "9 O (7 at 2.36 to 2.70 and 2 at 3.22 Å) [4 more O at 3.81 to 3.82 Å]", "Pt": "6 O (2 at 1.98, 2 at 2.04 and 2 at 2.05 Å) [PtO₆ octahedron, angles 82 to 98°]", "Ge": "4 O (2 at 1.76 and 2 at 1.78 Å) [GeO₄ tetrahedron, angles 102 to 115°]", "O1": "2 Pt at 1.98 Å (133° apart) and 1 Sr at 2.36 Å", "O2": "1 Ge at 1.76 Å, 1 Pt at 2.04 Å (Ge–O–Pt 124°) and 2 Sr at 2.47 and 2.70 Å", "O3": "1 Ge at 1.78 Å, 1 Pt at 2.05 Å (Ge–O–Pt 137°) and 2 Sr at 2.56 and 3.22 Å"}, "shortest_distances_of_other_pairs_Å": {"Sr–Ge": 3.27, "Pt–Ge": 3.36, "Sr–Pt": 3.42, "Pt–Pt": 3.64, "Ge–Ge": 3.9}, "lowest_mixture_of_other_formulas": [{"formula": "SrGeO3", "space_group": "P-1", "share_of_atoms": 0.625, "formation_energy_eV_per_atom": -2.521, "structure_is_from": "the Materials Project"}, {"formula": "PtO2", "space_group": "Pnnm", "share_of_atoms": 0.375, "formation_energy_eV_per_atom": -0.625, "structure_is_from": "the Materials Project"}], "energy_above_that_mixture_meV_per_atom": 34}, "notes_on_the_results": {"notes": ["With a gap as narrow as this crystal's, r²SCAN can put the wrong valley lowest, as it does in Ge.", "Through its 9 O, Sr shares edges with 4 Sr, 4 Pt and 3 Ge, and corners with 2 Pt and 2 Ge. Through its 6 O, Pt shares edges with 4 Sr, and corners with 2 Sr, 2 Pt (Pt–O–Pt 133°) and 4 Ge. Through its 4 O, Ge shares edges with 3 Sr, and corners with 2 Sr and 4 Pt.", "No moments survive from a start with parallel spins.", "The band gap is indirect, from a point near k = (0.01, 0.49, 0) to the zone-boundary point k = (0, 1, 0). The least direct gap lies at the zone-boundary point k = (0, 1, 0). Here k is in the reciprocal axes of the conventional cell.", "In our tests on compounds of Rh, Ir, Pd, Pt or Au with oxygen or a halogen, so narrow a gap in r²SCAN was typically 45 to 65% narrower than HSE06's, which may itself be too wide."]}, "run_times": {"relaxation_and_ground_state": ["The learned potential PET-MAD, first guess at the structure, which DFT may not use (16 atoms): 13 s on 4 vCPUs (AMD EPYC).", "Our DFT code, r²SCAN single point, 3 runs (16 atoms): from 13 s (63 k-points) to 16 s (175 k-points) on 4 vCPUs (AMD EPYC), summing to 45 s.", "Our DFT code, r²SCAN single point (16 atoms, 240 k-points): 11 s on 16 vCPUs (AMD EPYC).", "Our DFT code, r²SCAN relaxation (16 atoms, 100 k-points, 5 steps): 16 s on 16 vCPUs (Intel Xeon).", "Our DFT code, r²SCAN single point with band energies, 2 runs (16 atoms, 120 k-points): 10 s (bands at 53 k-points) and 16 s (bands at 190 k-points) on 16 vCPUs (AMD EPYC).", "Our DFT code, r²SCAN single point with band energies (16 atoms, 120 k-points, bands at 15 k-points): 21 s on 4 vCPUs (AMD EPYC).", "Our DFT code, r²SCAN+SOC single point with band energies (16 atoms, 63 k-points, bands at 13 k-points): 16 s on 16 vCPUs (AMD EPYC).", "Together these used 24 vCPU-minutes."]}}